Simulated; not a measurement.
{"formula": "AgInGeS4", "space_group": "I-4", "property": "second-order optical susceptibility", "method": {"name": "r²SCAN perturbation theory to third order, for the electrons at low frequency with the ions held, on the structure from r²SCAN+rVV10", "program": "The DFT code, with our own scripts for the figures over directions", "known_error": "In our tests on 17 crystals with gaps over 1.5 eV in r²SCAN, a main entry was typically 15% from the one measured with infrared light and at worst 3 times it, in NaNO₂, and small entries were far rougher."}, "notes": ["The response has local fields but no excitons, and keeps r²SCAN's own gap, which is about 2.1 eV on its k-mesh, though a mesh can miss the band edges.", "d is half of χ⁽²⁾, in Voigt's notation with x, y and z along a, b and c. Symmetry, and Kleinman's at low frequency, gives the entries that aren't listed, and all change sign in the inverted crystal.", "A powder's d is Kurtz and Perry's root mean square over orientations, which ignores phase matching. The largest d is a size, without its sign.", "The remaining notes are on the crystal's structure and ground state.", "r²SCAN+rVV10 puts Cu's and Ag's filled d levels too high, so such a compound's gap is typically 0.6 to 1.1 eV too narrow, and can close."], "structure": {"cell": {"a": 5.84, "c": 9.918}, "sites": [["Ag", "2a", 0, 0, 0], ["In", "2b", 0, 0, 0.5], ["Ge", "2c", 0, 0.5, 0.25], ["S", "8g", 0.232, 0.2601, 0.3579]], "relaxed_in": "r²SCAN+rVV10", "starting_structure": "a calculated one from the Alexandria database"}, "values": {"powder_d_pm_per_V": 21.0, "largest_d_with_pump_and_harmonic_polarised_alike_pm_per_V": 28.7, "light_polarised_for_that_d": "at θ = 55° from z and φ = −22° from x", "d_pm_per_V": {"d31": 17.7, "d14": -17.5}, "refractive_indices_for_light_polarised": {"across c": 2.399, "along c": 2.398}, "miller_ratio_pm_per_V": 0.196}, "ground_state": {"method": "r²SCAN+rVV10", "program": "dft", "energy_above_hull_meV_per_atom": 4, "magnetic_order": "none"}, "notes_on_the_results": {"notes": ["Miller's ratio is the powder's d over the cube of the mean linear susceptibility. The run bounds its own numerical error at 0.01 pm/V in an entry of d."]}, "run_times": {"this_property": ["r²SCAN DFPT Raman tensors and χ⁽²⁾ with their ground state (7 atoms, 4×4×4 k-mesh, 7×7×7 k-mesh for the density and further k-points of its own for the field's response): 2.8 min on 16 vCPUs (Intel Xeon)."]}}